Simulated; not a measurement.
{"formula": "Na4Y3MoO8", "space_group": "R-3m", "property": "magnetic ordering temperature, exchange couplings and magnons", "method": {"name": "r²SCAN+U (U = 2.7 eV on Mo) fit to collinear orders' energies, with a classical Monte Carlo", "program": "The DFT code and UppASD 6.0.2", "known_error": "On oxides and fluorides with a U it was mostly too low, and came within a quarter of the measured ordering temperature for 7 of 9 in our first test but only 1 of 11 in a second, where it gave 0.1 to 2 times the measured one, and it was far too high for a ferromagnetic iodide."}, "notes": ["These values belong to the calculated collinear order, which may well not be the real one, and another order would have others.", "The couplings are from the energies of collinear orders, with the relaxed crystal held. 6 runs were made, in cells of up to 32 atoms. The k-meshes have 24 to 25 points.", "The model leaves out anisotropy, which can hold a collinear order against a small gain.", "The Curie–Weiss temperature is much rougher than an ordering temperature, and can have the wrong sign where couplings compete.", "A coupling's neighbours are the number of such pairs that an atom of its first site has, on average.", "With the same couplings, quantum spins S would have mean-field and Curie–Weiss temperatures (S + 1)/S times as large as these classical ones.", "With a U the couplings and magnons may still be too strong. Classical spins order too low, which can hide that in the temperature.", "The remaining notes are on the crystal's structure and ground state.", "The gap in r²SCAN+U may be too narrow, but a U on Mo or W can also open a gap in a crystal that is really a metal.", "r²SCAN+U can choose the wrong magnetic order, or give one to a crystal that really has none."], "caution": "Some of these results are doubtful; see the notes after them.", "structure": {"cell": {"a": 6.684, "c": 16.432}, "sites": [["Na", "3a", 0, 0, 0], ["Na", "9e", 0.5, 0, 0], ["Y", "9d", 0.5, 0, 0.5], ["Mo", "3b", 0, 0, 0.5], ["O", "6c", 0, 0, 0.238], ["O", "18h", 0.1622, 0.8378, 0.5711]], "relaxed_in": "r²SCAN+U (U = 2.7 eV on Mo)", "starting_structure": "a calculated one from the Alexandria database"}, "values": {"neel_temperature_K": null, "mean_field_temperature_K": null, "curie_weiss_temperature_K": -13, "model_keeps_the_order": false, "magnon_bandwidth_meV": null, "mean_spins_with_what_they_induce_μB": {"Mo": 3.0}, "chief_couplings": [{"pair": "Mo–Mo", "distance_Å": 6.68, "neighbours": 6, "spins": "67% opposed", "J_meV": -0.43}, {"pair": "Mo–Mo", "distance_Å": 6.7, "neighbours": 6, "spins": "67% opposed", "J_meV": -0.15}]}, "ground_state": {"method": "r²SCAN+U", "program": "dft", "energy_above_hull_meV_per_atom": 26, "magnetic_order": "antiferromagnetic"}, "notes_on_the_results": {"notes": ["They are fitted to E = −Σ J e·e over pairs of unit vectors, so a positive J favours parallel spins. There are 2 couplings, out to 6.7 Å, which take in those of longer bonds. The fit misses the energies by 0.00 meV per spin, where those energies span 2.3 meV per spin.", "All of one atom's couplings add up to: Mo +1.16 meV. In such a sum each counts as positive where it favours this order. In the model, parallel spins lie 2.3 meV per spin above this order, with the structure held.", "Cooled in UppASD, the model ends in a spiral or canted state, 0.09 meV per spin below this order. That gain is 13.2% of the cooled state's energy. In that state the Mo–Mo pairs at 6.68 Å that are parallel in this order have a mean cosine of 0.00, and the Mo–Mo pairs at 6.68 Å that are opposed in this order have a mean cosine of −0.71.", "In a classical Monte Carlo (UppASD) the cooled state orders at 1.7 K, against 5.2 K in mean field. Since that state isn't the collinear order that was calculated, neither of its temperatures is given as a value. In one direction the order has next to no stiffness, so the Monte Carlo's figure depends much on the shape of the sample that was simulated, and isn't given as a value."]}, "run_times": {"this_property": ["r²SCAN+U single point, 4 runs (32 atoms, 24 k-points, spin-polarised): 15 to 20 s each on 16 vCPUs (Intel Xeon), summing to 66 s.", "r²SCAN+U single point, 2 runs (32 atoms, 25 k-points, spin-polarised): 30 to 42 s each on 4 vCPUs (Intel Xeon).", "UppASD, classical Heisenberg Monte Carlo temperature scan with the model's ground state (2 spins and 12 couplings per cell, supercells of some thousands of spins): 20 s on 16 vCPUs (Intel Xeon).", "Together these used 28 vCPU-minutes."]}}